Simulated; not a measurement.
{"formula": "Mg0.5Zn0.5SiN2", "space_group": "Pna2_1", "property": "random alloy", "of": {"alloy": "Mg1-xZnxSiN2", "x": 0.5}, "method": {"name": "r²SCAN on a special quasirandom cell of 128 atoms, at 0 K and without the entropy of mixing; the gap is HSE06's without spin–orbit coupling, self-consistent on one k-point, plus what a dense mesh adds in the end members, and with degenerate band edges averaged", "program": "The DFT code, and icet 4.0 for the arrangement", "known_error": "In our tests on crystals other than halides to which it gave 4 to 6 eV, HSE06 missed 14 measured band gaps by 0.4 eV on average, nearly always too narrow, and 28 edges of absorption by as much, either way; in 15 alloys, mostly of tetrahedral semiconductors, its bowing was 0.2 eV off on average."}, "notes": ["The distances are means over each shared site's 4 nearest atoms.", "The formation energy is relative to hcp Mg, hcp Zn, diamond Si and N₂ molecules.", "Coordinates of k are in the reciprocal axes of the conventional cell."], "values": {"band_gap_eV": 5.13, "band_gap_with_spin_orbit_eV": 5.13, "gap_type": "indirect", "valence_top_at": "zone-boundary point k = (0, 0.5, 0.5)", "conduction_bottom_at": "Γ", "least_direct_gap_eV": 5.58, "bowing_at_this_x_eV": 0.26, "end_members_gaps_in_this_structure_eV": {"MgSiN2": 5.53, "ZnSiN2": 4.85}, "mixing_energy_meV_per_atom": -1.0, "interaction_parameter_eV_per_shared_site": -0.016, "formation_energy_eV_per_atom": -1.169, "density_g_per_cm3": 4.02, "volume_Å3_per_atom": 10.43, "volume_above_vegards_law_percent": 0.0, "mean_nearest_neighbour_distances_Å": {"Mg–N": 2.08, "Zn–N": 2.05}}, "structure": {"cell": {"a": 5.253, "b": 6.349, "c": 5.005}, "sites": [[{"Mg": 0.5, "Zn": 0.5}, "4a", 0.0835, 0.1236, 0], ["Si", "4a", 0.0713, 0.6253, 0.0063], ["N", "4a", 0.0525, 0.597, 0.3527], ["N", "4a", 0.1089, 0.154, 0.4137]], "relaxed_in": "r²SCAN", "starting_structure": "one between the relaxed MgSiN2 and ZnSiN2, both begun in the structure of MgSiN2, which is a calculated one from the Materials Project"}, "ground_state": {"method": "r²SCAN", "program": "dft", "energy_above_hull_meV_per_atom": 0}, "notes_on_the_results": {"notes": ["The structure is the supercell's average, in MgSiN2's symmetry, and the atoms lie up to 0.06 Å from its sites. A learned potential took the relaxation's first steps, and DFT finished it."]}, "run_times": {"this_property": ["r²SCAN single point, 2 runs (16 atoms): 9 s (72 k-points, spin-polarised) and 10 s (240 k-points) on 4 vCPUs (AMD EPYC).", "r²SCAN relaxation (16 atoms, 72 k-points, 5 steps): 9 s on 4 vCPUs (AMD EPYC).", "r²SCAN single point with band energies (16 atoms, 72 k-points, bands at 93 k-points): 6 s on 16 vCPUs (AMD EPYC).", "r²SCAN single point with band energies (16 atoms, 72 k-points, bands at 15 k-points): 9 s on 4 vCPUs (AMD EPYC).", "The learned potential PET-MAD, first guess at the structure, which DFT may not use (16 atoms): 13 s on 4 vCPUs (Intel Xeon).", "r²SCAN single point, 4 runs (16 atoms): from 10 s (240 k-points) to 17 s (72 k-points, spin-polarised) on 4 vCPUs (AMD EPYC), summing to 59 s.", "r²SCAN relaxation (16 atoms, 72 k-points, 4 steps): 9 s on 4 vCPUs (AMD EPYC).", "r²SCAN relaxation (128 atoms, 2×2×2 k-mesh, 4 steps): 53 s on 16 vCPUs (AMD EPYC).", "r²SCAN single point with band energies, 2 runs: 8 s (16 atoms, 72 k-points, bands at 93 k-points) and 18 s (128 atoms, 1 k-point, bands at 2 k-points) on 16 vCPUs (AMD EPYC).", "r²SCAN single point with band energies, 5 runs (16 atoms): from 7 s (8 k-points, bands at 4 k-points) to 15 s (72 k-points, bands at 25 k-points) on 4 vCPUs (AMD EPYC), summing to 56 s.", "The learned potential PET-MAD, relaxations of the shaken end members, with the choice of their supercell (128 atoms): 40 s on 4 vCPUs (Intel Xeon).", "HSE06 single point with band energies, 4 runs (16 atoms, bands at 4 k-points): from 12 s (36 k-points) to 17 s (8 k-points) on 16 vCPUs (AMD EPYC), summing to 59 s.", "icet and the learned potential PET-MAD, search for a special quasirandom structure, and its relaxation to start DFT from (128 atoms): 42 s on 4 vCPUs (Intel Xeon).", "r²SCAN+SOC single point with band energies, 2 runs (16 atoms, 8 k-points, bands at 4 k-points): 17 to 18 s each on 4 vCPUs (AMD EPYC).", "HSE06 single point with unfolded bands (128 atoms, 1 k-point, bands at 2 k-points): 11 min on 16 vCPUs (AMD EPYC).", "Together these used 3.8 vCPU-hours.", "Its runs, timed or not, include those on its pure end members."]}}